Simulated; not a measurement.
{"formula": "GdCo2Si2", "space_group": "I4/mmm", "property": "Mössbauer parameters", "of": {"nucleus": "155Gd"}, "method": {"name": "r²SCAN", "program": "dft", "known_error": "In our tests its isomer shifts missed 17 measured ones by 0.02 mm/s on average, of a range of 0.7."}, "notes": ["The parameters are for atoms at rest. Velocities are for the γ ray of 86.5 keV. The coupling is eQVzz, for the ground level's tabulated quadrupole moment Q of +1270 mb (Stone, IAEA, INDC(NDS)-0833, 2021).", "The isomer shift is against a source in SmPd₃, from the density at the nucleus by a straight line that is fitted to the measured shifts of 17 sites. Thirteen of those sites are in closely related silicides, and none is in an oxide. In our tests on three metals, Vzz was 0.4 to 1.6 times the measured one.", "Spin–orbit coupling is left out, which can move the gradients at and beside Gd. In our tests it moved some heavy elements' by next to nothing, and Bi's in Bi₂Se₃ by over half.", "The gradients are those of the magnetic state, whose order, uneven filling of the orbitals or slight distortion can give a site a gradient or an asymmetry that the structure's symmetry forbids.", "The remaining notes are on the crystal's structure and ground state.", "r²SCAN can choose the wrong magnetic order in a metal."], "values": {"sites": {"Gd": {"isomer_shift_mm_per_s": 0.47, "quadrupole_coupling_mm_per_s": -2.11, "Vzz_1e21_V_per_m2": -4.79, "asymmetry": 0, "Vzz_axis": "along c"}}}, "structure": {"cell": {"a": 3.863, "c": 9.795}, "sites": [["Gd", "2a", 0, 0, 0], ["Co", "4d", 0, 0.5, 0.25], ["Si", "4e", 0, 0, 0.3696]], "relaxed_in": "r²SCAN", "starting_structure": "a calculated one from the Materials Project"}, "ground_state": {"method": "r²SCAN", "program": "dft", "energy_above_hull_meV_per_atom": 0, "magnetic_order": "antiferromagnetic"}, "notes_on_the_results": {"notes": ["No hyperfine field is given, since in our tests at Eu and Gd its contact part was 3 to 8 times the whole measured field."]}, "run_times": {"this_property": ["r²SCAN single point with electric field gradients, 2 runs (10 atoms, spin-polarised): 23 s (1,296 k-points) and 33 s (2,700 k-points) on 16 vCPUs (AMD EPYC)."]}}